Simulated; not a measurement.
{"formula": "InGa7Sb8", "space_group": "F-43m", "property": "vacancy", "of": {"defect": "Sb vacancy", "site": ["Sb", "16e", 0.8707, 0.8707, 0.8707], "charge": 0}, "method": {"name": "r²SCAN+rVV10 supercell, relaxed in a fixed cell", "program": "dft", "known_error": "In 25 pure metals the vacancy's energy was 0.3 eV from the measured one on average and up to 1.1 eV off, and five vacancies other than O's in compounds with a gap were 0.2 to 1.1 eV too low; no alloy or metallic compound was checked, and of magnetic compounds only two oxides, whose O vacancies were 0.3 and 0.9 eV too high."}, "notes": ["It is in a supercell of 64 atoms that repeats every 12.3 Å.", "In the compound the chemical potential of Sb is at most its element's, and wherever it is lower, the vacancy costs less by as much.", "Only the neutral defect was calculated, though in a crystal with a gap a charged one may cost less.", "An element's sites are numbered in the order in which the structure lists them.", "The values leave out spin–orbit coupling.", "The remaining notes are on the crystal's structure and ground state.", "With spin–orbit coupling a gap in r²SCAN+rVV10 is usually too narrow, so it needn't be nearer the real one than the gap without."], "caution": "The crystal's structure or ground state is in some doubt; see the notes after the results.", "structure": {"cell": {"a": 12.317}, "sites": [["In", "4a", 0, 0, 0], ["Ga", "4b", 0.5, 0.5, 0.5], ["Ga", "24g", 0.0002, 0.25, 0.25], ["Sb", "16e", 0.375, 0.375, 0.375], ["Sb", "16e", 0.8707, 0.8707, 0.8707]], "relaxed_in": "r²SCAN+rVV10", "starting_structure": "an ordered model of a disordered alloy, made by putting other elements into a structure from the Materials Project or the Crystallography Open Database and relaxing it with the learned potential PET-OMat"}, "values": {"formation_energy_with_its_atom_put_in_its_element_eV": 2.41, "the_same_with_no_atom_moved_eV": 3.45, "element_as": "rhombohedral Sb (space group R-3m)", "change_of_net_moment_muB": null}, "ground_state": {"method": "r²SCAN+rVV10", "program": "dft", "energy_above_hull_meV_per_atom": 10, "magnetic_order": "none"}, "notes_on_the_results": {"notes": ["Of the sites that DFT relaxed, the cheapest is Sb2.", "Relaxing moves the nearest atoms: 3 Ga by 0.22 Å inwards on average; 1 In by 1.54 Å inwards. The distances that shorten by 0.4 Å or more, to under 3.6 Å, are 3 Ga–In from 4.35 to 2.95 Å.", "It has no moment in this cell, where both spins share an odd number of electrons equally, though a lone vacancy would have at least one unpaired. The crystal's gap in r²SCAN+rVV10 is 0.26 eV, and the vacancy leaves 3.0 empty states in it, about 0.1 eV above the valence band (from −0.5 to 0.4 eV in this cell). Its filled levels lie in the valence band or near it, so any electrons that it frees lie that low, which doesn't rule out a deep donor. Electrons or holes crowd the band of so small a cell, and an estimate of that, 0.14 eV, has been taken off the energy. Even so, the vacancy's energy can lie 0.5 eV from a lone one's.", "The final run's finer k-points raised the vacancy's energy by 0.12 eV, which is included. A learned potential (PET-OMat) gave DFT its first guess, and found no other low minimum by pushing the atoms around this vacancy. From the undistorted crystal, DFT reached the same energy. A further site was relaxed only with that potential, which puts Sb1 higher, though it can misrank them.", "The remaining notes are on the crystal's structure and ground state.", "In r²SCAN+rVV10, a gap as narrow as this crystal's is often half the real one, or less."]}, "run_times": {"this_property": ["The learned potential PET-OMat, relaxations of a supercell with a vacancy (63 atoms, 2 defect positions): 36 s on 16 vCPUs (AMD EPYC).", "r²SCAN+rVV10 relaxation in a fixed cell, 3 runs (2×2×2 k-mesh): from 41 s (64 atoms, 6 steps) to 79 s (63 atoms, 12 steps) on 16 vCPUs (AMD EPYC), summing to 2.8 min.", "r²SCAN+rVV10 single point, 6 runs (63 atoms): from 27 s (2×2×2 k-mesh) to 55 s (3×3×3 k-mesh) on 16 vCPUs (AMD EPYC), summing to 4.4 min.", "r²SCAN+rVV10 single point, 2 runs (16 atoms): 15 s (32 k-points) and 22 s (108 k-points) on 4 vCPUs (AMD EPYC).", "Together these used 2.1 vCPU-hours.", "Its runs, timed or not, include those on the perfect crystal, but not any shared ones behind its element's energy."]}}